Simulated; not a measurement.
{"formula": "Au3F8", "space_group": "P2_1/c", "property": "a calculation that gave no result", "of": {"calculation": "magnetocrystalline anisotropy", "settings": {"functional": "r2SCAN", "self-consistent": false}}, "method": {"name": "magnetocrystalline anisotropy, for the crystal as relaxed in r²SCAN+rVV10", "program": "dft"}, "notes": ["The remaining notes are on the crystal's structure and ground state.", "Without a U, the gap in r²SCAN+rVV10 of a compound with moments on an open d shell can be several times too narrow.", "r²SCAN+rVV10 can choose the wrong magnetic order, or give one to a crystal that really has none."], "caution": "The crystal's structure or ground state is in some doubt; see the notes after the results.", "structure": {"cell": {"a": 5.117, "b": 10.645, "c": 7.63, "beta": 132.19}, "sites": [["Au", "2a", 0, 0, 0], ["Au", "4e", 0.1346, 0.1805, 0.4523], ["F", "4e", 0.0545, 0.6553, 0.7052], ["F", "4e", 0.1832, 0.5976, 0.3599], ["F", "4e", 0.3384, 0.0223, 0.6067], ["F", "4e", 0.4178, 0.2306, 0.2468]], "relaxed_in": "r²SCAN+rVV10", "starting_structure": "a measured one from the Crystallography Open Database"}, "ground_state": {"method": "r²SCAN+rVV10", "program": "dft", "energy_above_hull_meV_per_atom": 0, "magnetic_order": "ferromagnetic", "kind_of_order_is_decided_in_this_method": false}, "notes_on_the_results": {"notes": ["The anisotropy is not settled, since second variation couldn't be solved, and self-consistent runs alone aren't made for an order of so low a symmetry. The finest k-mesh has 32 points, with a smearing of 0.05 eV.", "The remaining notes are on the crystal's structure and ground state.", "The magnetic order is undecided, since the lowest states are too close to rank with confidence.", "The gap depends on the order: in r²SCAN+rVV10 and on the same k-points, another state, with opposed spins and no net moment, has a gap that is 0.07 eV wider."]}, "run_times": {"this_calculation": ["r²SCAN single point with force-theorem magnetic anisotropy, stopped by an error (22 atoms, 32 k-points, spin-polarised): 34 s on 16 vCPUs (AMD EPYC).", "r²SCAN single point (22 atoms, 32 k-points, spin-polarised): 50 s on 4 vCPUs (AMD EPYC).", "pymatgen, Ewald sums of magnetic dipoles: 1 s on 4 vCPUs (Intel Xeon).", "Together these used 12 vCPU-minutes."]}}